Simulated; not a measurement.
{"formula": "Gd3YO6", "space_group": "R-3", "property": "band gap and magnetic moments under pressure", "method": {"name": "r²SCAN, from cells of slightly less and more volume with the shape and atoms relaxed, at 0 K", "program": "dft", "known_error": "In our tests of r²SCAN on nine mostly stiff crystals without moments, the gap's dE/d ln V was on average 1.0 eV from the measured one and its dE/dP 7 meV per GPa, though a soft crystal's error per GPa can be many times that, and those tests say nothing of a magnet's slopes."}, "notes": ["The remaining notes are on the crystal's structure and ground state.", "The gap in r²SCAN is typically 20 to 30% too narrow, by our tests.", "r²SCAN can choose the wrong magnetic order, or give one to a crystal that really has none."], "values": {"gap_slope_with_pressure_meV_per_GPa": 20.7, "gap_slope_with_log_volume_eV": -2.95, "least_direct_gap_slope_with_log_volume_eV": -3.16, "log_moment_slope_with_log_volume": 0.02, "hydrostatic_bulk_modulus_GPa": 142}, "structure": {"cell": {"a": 9.727, "c": 11.405}, "sites": [["Gd", "18f", 0.0386, 0.2658, 0.2096], ["Y", "3a", 0, 0, 0], ["Y", "3b", 0, 0, 0.5], ["O", "18f", 0.0279, 0.1868, 0.8719], ["O", "18f", 0.0269, 0.2168, 0.4036]], "relaxed_in": "r²SCAN", "starting_structure": "a calculated one from the Materials Project"}, "ground_state": {"method": "r²SCAN", "program": "dft", "energy_above_hull_meV_per_atom": 15, "band_gap_eV": 4.35, "magnetic_order": "antiferromagnetic"}, "notes_on_the_results": {"notes": ["With 2% less and more volume (steps of 0.02 in ln V), and the shape and atoms relaxed, in the same magnetic order, the pressure changes by +2.97 and −2.73 GPa, which is a bulk modulus of 142 GPa. Each 1% of volume changes a by 0.32% and c by 0.36%.", "The r²SCAN gap changes by +57 meV when squeezed and by −62 meV when stretched, so dE/d ln V is −2.95 eV and dE/dP is 20.7 meV per GPa.", "The least direct gap changes by +62 meV when squeezed and by −65 meV when stretched, so its dE/d ln V is −3.16 eV and its dE/dP is 22.2 meV per GPa.", "The integral of the spin density's size, which is 2.12 μB per atom, changes by −0.04% when squeezed and by +0.04% when stretched, so d ln m/d ln V is 0.02."]}, "run_times": {"this_property": ["r²SCAN relaxation in a fixed cell, 5 runs (20 atoms, 128 k-points, spin-polarised): from 32 s (2 steps) to 72 s (4 steps) on 16 vCPUs, summing to 4.4 min.", "r²SCAN single point with band energies, 3 runs (20 atoms, 128 k-points, spin-polarised): from 32 s (bands at 30 k-points) to 39 s (bands at 29 k-points) on 16 vCPUs (AMD EPYC), summing to 1.7 min.", "Together these used 97 vCPU-minutes."]}}